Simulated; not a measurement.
{"formula": "FeNiAs", "space_group": "Pm", "property": "orbital make-up of the electronic states", "method": {"name": "r²SCAN, with Löwdin's projections of the states", "program": "our DFT code", "known_error": "In our tests on 61 crystals, our DFT code and VASP agreed within 0.05 eV on a centre and 1 point on a share nine times in ten, but another choice of orbitals often changes a share by 10 to 60% of itself, and typically moves a centre by 0.1 eV, or by 0.3 for an early metal's d and 0.7 for a metal's p."}, "notes": ["Our DFT code projects the states on free atoms' orbitals, made orthogonal by Löwdin's method, and our own script averages over energy, so counts and shares are approximate.", "A shell's centre is the mean energy of the middle 80% of its filled states, over all its element's atoms, and its marks are the means around their 10% and 90% points. Its count includes its share of the bonds, so a formally empty shell has one too.", "Energies are from the Fermi level, and states are counted down to −12 eV, or −17 for As 4s and As 4p. A shell may have gaps between its marks, so its centre is a mean and needn't be a level. Weight in a distant band can pull a mark far out, and the centre too.", "Densities of states are of both spins, and are converged to about 5%, except beside narrow peaks and in dips. Those at the Fermi level are averaged over about 0.1 eV, so beside a steep edge they take in its tail.", "The rest of the states lies in shells that aren't named, such as most elements' outer s, or in no orbital, as between the atoms. Most metals' empty p shells aren't projected on, so their neighbours' counts and shares take in part of that weight.", "The remaining notes are on the crystal's structure and ground state.", "r²SCAN puts the magnetic metals Cr, Fe and Co too low in energy beside many of their compounds, so one that has been made can seem unstable, most of all where that element is among its competing phases.", "r²SCAN can give a metal moments that are too large, or that the real one lacks, and can choose the wrong order."], "caution": "The crystal's structure or ground state is in some doubt; see the notes after the results.", "structure": {"cell": {"a": 5.997, "b": 3.664, "c": 6.039, "beta": 119.3}, "sites": [["Fe", "1a", 0, 0, 0], ["Fe", "1a", 0.1787, 0, 0.6253], ["Fe", "1a", 0.5802, 0, 0.4175], ["Ni", "1b", 0.3412, 0.5, 0.0174], ["Ni", "1b", 0.582, 0.5, 0.7603], ["Ni", "1b", 0.8405, 0.5, 0.2661], ["As", "1a", 0.5953, 0, 0.0165], ["As", "1b", 0.254, 0.5, 0.3466], ["As", "1b", 0.9207, 0.5, 0.6803]], "relaxed_in": "r²SCAN", "starting_structure": "a calculated one from the Open Quantum Materials Database"}, "values": {"filled_shells": {"Fe 3d": {"electrons_per_atom": 6.7, "centre_eV": -3.05, "lower_mark_eV": -5.1, "upper_mark_eV": -0.7}, "Ni 3d": {"electrons_per_atom": 8.9, "centre_eV": -2.45, "lower_mark_eV": -4.5, "upper_mark_eV": -1.1}, "As 4s": {"electrons_per_atom": 1.6, "centre_eV": -12.82, "lower_mark_eV": -13.9, "upper_mark_eV": -7.9}, "As 4p": {"electrons_per_atom": 4.0, "centre_eV": -5.28, "lower_mark_eV": -7.5, "upper_mark_eV": -1.8}}, "states_at_the_fermi_level_per_eV_per_atom": 0.29, "mean_states_per_eV_per_atom_in_ranges_from_the_fermi_level": {"−1.5 to 0 eV": 0.76, "−0.3 to 0 eV": 0.52, "0 to 0.3 eV": 0.44, "0 to 1.5 eV": 0.73}, "shares_at_the_fermi_level_percent": {"Fe 3d": 56, "Ni 3d": 25, "As 4p": 11, "As 4s": 2, "the rest": 6}, "states_at_the_fermi_level_per_eV_per_atom_of_its_element": {"Fe 3d": 0.48, "Ni 3d": 0.21, "As 4s": 0.019, "As 4p": 0.098}}, "ground_state": {"method": "r²SCAN", "program": "our DFT code", "energy_above_hull_meV_per_atom": 73, "magnetic_order": "antiferromagnetic"}, "notes_on_the_results": {"notes": ["Within 1.5 eV of the Fermi level the density of states, per eV and atom and averaged over about 0.1 eV, is highest (0.98) at the lower end of that range. Within 1.5 eV of the Fermi level it is lowest (0.29) at the Fermi level.", "The remaining notes are on the crystal's structure and ground state.", "The crystal's relaxation began in space group P-62m with 9 atoms in the primitive cell, and didn't keep that symmetry.", "A non-collinear magnetic order, of which none was calculated, is likely to be lower."]}, "run_times": {"this_property": ["Our DFT code, r²SCAN single point with density of states (18 atoms, 252 k-points, 1,573-point k-mesh for the density of states, spin-polarised): 5.2 min on 16 vCPUs (AMD EPYC)."]}}